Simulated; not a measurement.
{"formula": "TlBi2PuO8", "space_group": "C2/m", "property": "magnetic ground state among collinear orders", "method": {"name": "r²SCAN", "program": "dft", "known_error": "On compounds of Ce, Yb and the actinides in our tests, it told rightly whether a magnet has a net moment or is an antiferromagnet in 29 of 41, and gave moments to 30 of 43 that have no magnetic order."}, "notes": ["The moments are spins alone, and a site's is that within a sphere whose radius is about 0.4 of its atom's shortest bond.", "A label such as O2 counts that element's sites, in the structure's order.", "The values with spin–orbit coupling rest on a further run, with no atom moved and the spins started along c. All the others leave it out. A small change in an actinide's spin doesn't show that the coupling matters little.", "A partly filled 5f shell has several states in r²SCAN, and a calculation can end in one that is up to 0.1 eV per atom above the lowest, with another gap and another ranking of the magnetic orders.", "The moments on plutonium are the spins alone, without the orbital moment, which opposes the spin and is usually as large or larger. The real moments on plutonium, and their order, may be quite different, or they may vanish.", "r²SCAN puts the filled 5f levels of plutonium too high and the empty ones too low, so the real gap may be much wider than r²SCAN's, as it was by 1.5 to 2 eV in our tests of three dioxides."], "caution": "Some of these results are doubtful; see the notes after them.", "values": {"magnetic_order": "antiferromagnetic", "kind_of_order_is_decided_in_this_method": true, "net_moment_μB_per_formula_unit": 0.0, "site_moments_μB": {"Pu": [1.1, -1.1], "O2": [0.06, -0.06], "O3": [0.05, -0.05], "O4": [0.05, -0.05]}, "with_spin_orbit": {"sizes_of_spin_moments_μB": {"Pu": 1.01}}, "without_it_on_the_same_k_points": {"sizes_of_spin_moments_μB": {"Pu": 1.1}}, "list_of_orders": [{"order": "the ground state's order (spins opposed in all of the Pu–Pu pairs at 5.12 Å and all at 7.32 Å)", "energy_meV_per_magnetic_atom": -1.4}, {"order": "spins opposed in all of the Pu–Pu pairs at 5.12 Å and none at 7.32 Å", "energy_meV_per_magnetic_atom": -1.2}, {"order": "spins opposed in half of the Pu–Pu pairs at 5.12 Å and all at 7.32 Å", "energy_meV_per_magnetic_atom": -1.1}, {"order": "spins opposed in half of the Pu–Pu pairs at 5.12 Å and none at 7.32 Å", "energy_meV_per_magnetic_atom": -1.1}, {"order": "parallel spins", "energy_meV_per_magnetic_atom": 0}]}, "structure": {"cell": {"a": 7.48, "b": 6.984, "c": 7.319, "beta": 92.07}, "sites": [["Tl", "2a", 0, 0, 0], ["Bi", "4i", 0.4784, 0, 0.7492], ["Pu", "2c", 0, 0, 0.5], ["O", "4g", 0, 0.2896, 0], ["O", "4h", 0, 0.2918, 0.5], ["O", "4i", 0.1669, 0, 0.3183], ["O", "4i", 0.194, 0, 0.7265]], "relaxed_in": "r²SCAN", "starting_structure": "a calculated one from the Alexandria database"}, "ground_state": {"method": "r²SCAN", "program": "dft", "energy_above_hull_meV_per_atom": 79}, "notes_on_the_results": {"notes": ["By their coarse meshes of k-points, the list's energies can be several meV off.", "Spins are opposed in all of the Pu–Pu pairs at 5.12 Å and in none at 6.98 Å.", "This is the lowest state found from seven collinear starts. The list's distances and energies, per Pu, are from rougher runs with fewer k-points, on the structure relaxed from parallel spins. With the full k-points, and relaxed only where that promised a gain, this state lies 1.4 meV per Pu below parallel spins. Relaxing this order promised next to no gain, so its structure is the one to which the parallel start relaxed. The list leaves out further states, from −0.3 up."]}}